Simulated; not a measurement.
{"formula": "PtSb", "space_group": "P2_1/m", "property": "optical response and colour of a metal", "method": {"name": "r²SCAN", "program": "dft", "known_error": "In our tests on 21 metals, its reflectance near 633 nm missed the measured one by 4 percentage points in the median, but by 19 to 28 in copper, TiN and AuAl₂, and in an earlier test by 38 in VN."}, "notes": ["The spectrum is that of independent particles, without local fields or spin–orbit coupling. The free electrons' damping isn't calculated, but taken as 0.1 eV. The transitions between bands are smeared by 0.1 eV, and their lifetimes, which would smooth peaks and dips, are left out.", "A reflectance is a flat surface's at normal incidence, and the colour is that of its mirror reflection in daylight. They and ε are means over polarisations. The film is free-standing and has that mean ε, and the sunlight is AM1.5G. The sphere is far smaller than the wavelength, and a value for a range is a mean over photon energy.", "The lowest plasmon is taken as the first energy at which ε₁ rises through zero with an ε₂ under 2, or under 5 if that zero is sharp. The strongest peak of energy loss can lie far higher. Over 8 eV ε₁ often grazes zero, so the plasmon can be many eV wide, and another zero could have counted. Its energy hasn't been tested against measurement."], "structure": {"cell": {"a": 4.088, "b": 3.759, "c": 5.367, "beta": 103.93}, "sites": [["Pt", "2e", 0.1854, 0.25, 0.1872], ["Sb", "2e", 0.3189, 0.25, 0.7123]], "relaxed_in": "r²SCAN", "starting_structure": "a calculated one from the Alexandria database"}, "values": {"unscreened_plasma_energy_of_free_electrons_eV": 7.19, "least_unscreened_plasma_energy_over_polarisations_eV": 6.22, "polarisation_of_plasmon_and_onset": "in the direction in which the crystal conducts best", "lowest_plasmon_eV": 17.38, "interband_onset_eV": null, "reflectance_percent": {"450 nm": 58, "550 nm": 61, "633 nm": 61, "650 nm": 62}, "permittivity_at_633_nm": {"ε1": -6.0, "ε2": 22}, "interband_ε2": {"0.5 eV": 48, "0.75 eV": 38, "1 eV": 32, "1.25 eV": 26, "1.5 eV": 23, "2 eV": 21, "3 eV": 15, "5 eV": 9.3}, "plasmonic_quality_−ε1/ε2_at_633_nm": 0.28, "colour_CIELAB": {"L*": 82, "a*": -1, "b*": 2, "C*": 2}, "sunlight_absorbed_by_an_opaque_piece_percent": 32, "daylight_through_a_10_nm_film_percent": 20, "width_of_hyperbolic_range_eV": 0.0, "absorption_of_a_small_sphere_in_water_um2_per_um3": {"400 to 700 nm": 14, "700 to 1350 nm": 4.2}, "mean_interband_ε2_from_800_to_2500_nm": 32}, "ground_state": {"method": "r²SCAN", "program": "dft", "energy_above_hull_meV_per_atom": 82, "magnetic_order": "none"}, "notes_on_the_results": {"notes": ["The free electrons' plasma energy is 7.19 eV (8.2 at 38° from a, 7.0 along b and 6.2 at 52° from c). The plasmon is given for light polarised in the direction in which the crystal conducts best. With the transitions between bands, the lowest plasmon lies at 17.38 eV, where that polarisation's ε₁ rises through zero and ε₂, with the free electrons' part, is 1.0.", "For light polarised in the direction in which the crystal conducts best, the ε₂ of the transitions between bands is already over 1 at 0.3 eV, the lowest energy that is looked at, so no onset is given. A clear window, in which it stays under 1 just above the plasmon, is looked for only where the plasmon lies under 5 eV.", "At 633 nm, depending on the polarisation, the reflectance runs from 58 to 67%, a contrast of 9 points.", "The absorption of a small sphere of it in water has no strong, clear peak between 0.5 and 5 eV, but rises to 57 μm² per μm³ by 5 eV. The sphere's plasmon needs ε₁ near −3.5 and a small ε₂.", "The remaining notes are on the crystal's structure and ground state.", "Another structure of this formula, a measured one (COD 1538731) in space group P6_3/mmc, lies 70 meV per atom below the crystal."]}, "run_times": {"this_property": ["r²SCAN single point with independent-particle optics (4 atoms, 720 k-points, 70 bands, k·p interpolation between the k-points): 91 s on 4 vCPUs (Intel Xeon)."]}}